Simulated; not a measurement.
{"formula": "NbMn4Ir", "space_group": "F-43m", "property": "a calculation that gave no result", "of": {"calculation": "magnetocrystalline anisotropy", "settings": {"functional": "r2SCAN", "self-consistent": false}}, "method": {"name": "magnetocrystalline anisotropy, for the crystal as relaxed in r²SCAN", "program": "dft"}, "notes": ["The remaining notes are on the crystal's structure and ground state.", "r²SCAN can give a metal moments that are too large, or that the real one lacks, and can choose the wrong order."], "caution": "The crystal's structure or ground state is in some doubt; see the notes after the results.", "structure": {"cell": {"a": 6.915}, "sites": [["Nb", "4a", 0, 0, 0], ["Mn", "16e", 0.6234, 0.6234, 0.6234], ["Ir", "4c", 0.25, 0.25, 0.25]], "relaxed_in": "r²SCAN", "starting_structure": "a calculated one from the Alexandria database"}, "ground_state": {"method": "r²SCAN", "program": "dft", "energy_above_hull_meV_per_atom": 181, "magnetic_order": "antiferromagnetic"}, "notes_on_the_results": {"notes": ["The anisotropy is not settled, since the spins' response to spin–orbit coupling comes out unstable. An unstable response may be the method's fault, or the calculated collinear order may be no minimum.", "The remaining notes are on the crystal's structure and ground state.", "In its magnetic order, a distortion strains the crystal by up to 1.4% and shifts atoms by up to 0.05 Å, which is averaged out in the structure that is given."]}, "run_times": {"this_calculation": ["r²SCAN single point with force-theorem magnetic anisotropy, stopped by an error, 3 runs (12 atoms, 256 k-points, spin-polarised): 73 s to 2.7 min each on 16 vCPUs (Intel Xeon), summing to 5.7 min."]}}